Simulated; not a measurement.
{"formula": "CaIn", "space_group": "Pm-3m", "property": "relaxed structure and formation energy", "method": {"name": "r²SCAN", "program": "dft", "known_error": "On alloys and other crystals with few anions or none in our tests, it missed measured formation enthalpies by 0.05 eV per atom and volumes by 1.5% on average. Its competing phases and elements may have used one too. Put on one zero, their energies agreed within 0.13 meV per atom in nine of ten, but about one magnetic run in fifty ended in another state."}, "notes": ["A learned potential took the relaxation's first steps, and DFT finished it. No distortion of lower symmetry was looked for, except any that an order of spins or orbitals brings, so the crystal may be unstable against one.", "The hull is built from a list of measured and predicted phases of these elements, in the same method. Most of those were relaxed by a learned potential and then loosely by DFT, which in a few left the potential's cell as it was.", "The states at the Fermi level are averaged over about 0.1 eV.", "The formation energy is relative to fcc Ca and tetragonal In.", "A real form can lie above another if it is made at high pressure or temperature. DFT can also misrank two forms, as r²SCAN puts rutile above anatase, and hcp Co above bcc."], "values": {"formation_energy_eV_per_atom": -0.579, "energy_above_hull_meV_per_atom": 7, "cohesive_energy_eV_per_atom": 2.82, "band_gap_eV": 0.0, "states_at_fermi_level_per_eV_per_atom": 0.43, "unenhanced_sommerfeld_coefficient_mJ_per_K2_per_mol_of_atoms": 1.0, "density_g_per_cm3": 4.55, "volume_Å3_per_atom": 28.29, "magnetic_order": "none", "dimensions_of_bonding": 3, "is_polar": false, "nearest_neighbours_Å": {"Ca–In": 3.32}, "neighbours": {"Ca": "8 In at 3.32 Å and 6 Ca at 3.84 Å", "In": "8 Ca at 3.32 Å [cube]"}, "shortest_distances_of_other_pairs_Å": {"In–In": 3.84}, "lowest_mixture_of_other_formulas": [{"formula": "Ca13In14", "space_group": "C2/m", "share_of_atoms": 0.844, "formation_energy_eV_per_atom": -0.549, "structure_is_by_analogy": true}, {"formula": "Ca3In2", "space_group": "P4_2/mnm", "share_of_atoms": 0.156, "formation_energy_eV_per_atom": -0.499, "structure_is_from": "Alexandria"}], "energy_above_that_mixture_meV_per_atom": -38}, "structure": {"cell": {"a": 3.839}, "sites": [["Ca", "1a", 0, 0, 0], ["In", "1b", 0.5, 0.5, 0.5]], "relaxed_in": "r²SCAN", "before_relaxation": {"source": "a calculated one from the Materials Project", "space_group": "Pm-3m", "cell": {"a": 3.843}, "sites": [["Ca", "1a", 0, 0, 0], ["In", "1b", 0.5, 0.5, 0.5]]}}, "measured": ["The measured melting point is 1168 K, perhaps about 10 K too high, by thermal analysis (assessed by the Alloy Phase Diagram Program)."], "notes_on_the_results": {"notes": ["The crystal lies 7 meV per atom above another structure of this formula, one from the Materials Project in space group I4/mmm. That structure has a formation energy of −0.586 eV per atom and 28.3 Å³ per atom, and is listed with 8 atoms in its primitive cell. On its own mesh of k-points, that structure's gap is zero in r²SCAN. The Materials Project or the COD lists a sample in that space group.", "The relaxed crystal is itself among the listed phases, one from the Materials Project, and the Materials Project or the COD lists a sample in its space group.", "No moments survive from a start with parallel spins."]}, "run_times": {"relaxation_and_ground_state": ["r²SCAN single point, 3 runs (2 atoms): from 5 s (256 k-points, spin-polarised) to 6 s (11×11×11 k-mesh, spin-polarised, light settings) on 4 vCPUs (AMD EPYC), summing to 16 s.", "r²SCAN relaxation, 2 runs (2 atoms, 4 steps): 8 s (1,458 k-points) and 10 s (3,456 k-points) on 4 vCPUs (AMD EPYC).", "r²SCAN single point with band energies (2 atoms, 686 k-points, bands at 140 k-points): 6 s on 4 vCPUs (AMD EPYC).", "Together these used 2.7 vCPU-minutes."]}}